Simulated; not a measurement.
{"formula": "Y2IrSn", "space_group": "P2_1/m", "property": "electric field gradients and quadrupole couplings", "method": {"name": "r²SCAN", "program": "dft", "known_error": "These runs use's own PAW data, which differ from the ground state's."}, "notes": ["The gradients are for atoms at rest. Vzz is the tensor's principal value of largest size. A coupling is the size of eQVzz/h, for the isotope's tabulated quadrupole moment Q (Stone, IAEA, INDC(NDS)-0833, 2021). A site's number counts its element's sites in the structure's order.", "Spin–orbit coupling is left out, which can move the gradients at and beside Ir and Sn. In our tests it moved some heavy elements' by next to nothing, and Bi's in Bi₂Se₃ by over half."], "caution": "Some of these results are doubtful; see the notes after them.", "structure": {"cell": {"a": 6.219, "b": 3.942, "c": 8.659, "beta": 109.74}, "sites": [["Y", "2e", 0.1715, 0.25, 0.3921], ["Y", "2e", 0.7492, 0.25, 0.9555], ["Ir", "2e", 0.1168, 0.25, 0.796], ["Sn", "2e", 0.6261, 0.25, 0.295]], "relaxed_in": "r²SCAN", "starting_structure": "a calculated one from the Alexandria database"}, "values": {"sites": {"Y1": {"Vzz_1e21_V_per_m2": -2.68, "asymmetry": 0.65}, "Y2": {"Vzz_1e21_V_per_m2": -2.68, "asymmetry": 0.44}, "Ir": {"Vzz_1e21_V_per_m2": -38.0, "asymmetry": 0.67, "Vzz_axis": "towards a neighbouring Y", "isotope": "191Ir", "quadrupole_coupling_size_MHz": 750, "highest_NQR_line_MHz": 402}, "Sn": {"Vzz_1e21_V_per_m2": 14.9, "asymmetry": 0.25}}}, "ground_state": {"method": "r²SCAN", "program": "dft", "energy_above_hull_meV_per_atom": 7, "magnetic_order": "none"}, "notes_on_the_results": {"notes": ["By Löwdin's projections in the DFT code, Ir's d orbitals hold 8.17 electrons, and dxy + dx²−y² − (dxz + dyz)/2 − dz² is +0.06, with z along the axis of Vzz. These counts move charge from anions to cations, so they compare only between sites with like neighbours, and to about 0.03 electron. A positive imbalance makes Vzz more positive, but uneven p orbitals, which aren't counted, often outweigh it.", "The gradient at Ir is less sure than the known error says.", "At Y1, Y2 and Sn, a coarser mesh of k-points may change the gradient by up to a quarter, or by 0.04 × 10²¹ V/m² where it is small."]}, "run_times": {"this_property": ["r²SCAN single point with electric field gradients (8 atoms, 1,960 k-points): 40 s on 16 vCPUs (Intel Xeon).", "r²SCAN single point with electric field gradients on a coarser k-mesh as a check (8 atoms, 968 k-points): 2.4 min on 4 vCPUs (Intel Xeon).", "r²SCAN single point (8 atoms, 432 k-points): 13 s on 16 vCPUs (AMD EPYC).", "Together these used 24 vCPU-minutes."]}}